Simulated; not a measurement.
{"formula": "Bi2Se3", "space_group": "R-3m", "property": "a calculation that gave no result", "of": "relaxed structure and ground state", "method": {"name": "AM05", "program": "VASP 6.6.1", "in_general": "The crystal is relaxed with density functional theory in VASP, a plane-wave PAW code, using AM05, a GGA functional, with spin. DFT starts from a learned potential's guess (PET-MAD or PET-OMat) where that lies near the starting structure, and from the starting structure too where the guess goes far. A few collinear magnetic orders are tried wherever a moment survives, and the relaxation keeps the starting symmetry unless such an order lowers it. All this is at 0 K, for perfectly ordered crystals, without zero-point energy, spin–orbit coupling, a Hubbard U or long-range dispersion forces. VASP gives the energies, forces and stresses, and our own optimiser moves the atoms and the cell, with the stress corrected for the finite cutoff."}, "notes": ["Its times may leave out other runs that it had begun."], "structure": {"relaxed_in": null, "starting_structure": "a measured one from the Crystallography Open Database", "before_relaxation": {"space_group": "R-3m", "cell": {"a": 4.143, "c": 28.636}, "sites": [["Bi", "6c", 0, 0, 0.4008], ["Se", "3a", 0, 0, 0], ["Se", "6c", 0, 0, 0.2117]]}}, "notes_on_the_results": {"notes": ["The electrons did not reach self-consistency."]}, "run_times": {"this_calculation": ["VASP, AM05 single point (5 atoms, 49 k-points, spin-polarised, light settings): 29 s on 16 vCPUs (Intel Xeon).", "The learned potential PET-OMat, finite-difference Hessian to precondition DFT's relaxation, 5 runs (5 atoms): 8 to 12 s each on 4 vCPUs, summing to 51 s.", "VASP, AM05 relaxation, 4 runs (5 atoms): from 5.3 min (100 k-points, 15 steps) to 13 min (49 k-points, cell with vacuum, 7 steps) on 16 vCPUs, summing to 37 min.", "VASP, AM05 relaxation, with its SCF unconverged, 2 runs (5 atoms, 100 k-points): 20 to 71 min each on 16 vCPUs (AMD EPYC).", "VASP, check of an input that wasn't run, unfinished: 2 s on 16 vCPUs (AMD EPYC).", "Together these used 34 vCPU-hours."]}}